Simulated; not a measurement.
{"series": "Knocking atoms off bare wurtzite ZnO(10-10), then modified (O replaced by 2 Cl: 2 in the cell, or 1.5 per nm²), along the normal", "what_changes": "the kicked atoms", "about": "These values are gathered from the members' own records, and the series may have further members that aren't given here. A pair of members is compared in the methods that have both. The methods disagree on it if two put it in opposite orders, each by more than any stated margin, and it's otherwise too close to tell if one is within that margin. Signs are counted likewise. A percentage is null where the mean size is within the margin. Agreement between methods doesn't show that they're right.", "quantities": [{"quantity": "the least kick that takes it off, in eV", "methods_and_checks": ["Molecular dynamics in r²SCAN in VASP, on few k-points, with each threshold found to within 3%. Where surfaces are compared, each has one site, chosen for its few bonds to the host, and beside a foreign atom if any is. It needn't be the easiest site. A group's atoms all get the same velocity, and the threshold for a recoil of just one of them could be quite different. A sample was searched again in other functionals. Three thresholds in r²SCAN were checked against electron-beam damage. A threshold's largest part is the energy to free an atom, which was checked by 24 elements' cohesive energies, without zero-point or spin–orbit terms. In r²SCAN those are a mean of 0.36 eV (6%) off, and the differences between elements 0.51 eV (25%), of which 94% have the right sign. The three thresholds meet the marks that were set beforehand, and those differences miss theirs, of 20%. Neither check has a surface of this sort, so it's unchecked."], "members": [{"member": "Zn from atom 101, with 4 bonds to Cl and O", "note": "ZnCl leaves. It probably has to squeeze past another atom. Its own record lists doubts.", "r²SCAN": 13.5}, {"member": "ZnCl from atom 101, with 5 bonds to Cl, O and Zn", "note": "ZnCl₂ leaves. It probably has to squeeze past another atom.", "r²SCAN": 6.31}]}, {"quantity": "the frozen removal energy, in eV", "methods_and_checks": ["In VASP, on few k-points. The energy to take the kicked atoms far away with every atom frozen, theirs and the slab's, as single points on the r²SCAN structure. The slab and the free atoms are each neutral, and each the lowest that a few starting spins led to. The other methods start from r²SCAN's electronic states, and only rVV10 has long-range dispersion. Nothing relaxes, so it's more than a desorption energy. It can't be measured."], "members": [{"member": "Zn from atom 101, with 4 bonds to Cl and O", "note": "Its own record lists doubts.", "r²SCAN": 7.13, "r²SCAN+rVV10": 7.38, "PBEsol": 6.76, "RPBE": 5.22, "HSE06": 7.69}, {"member": "ZnCl from atom 101, with 5 bonds to Cl, O and Zn", "r²SCAN": 7.08, "r²SCAN+rVV10": 7.51, "PBEsol": 6.84, "RPBE": 4.89, "HSE06": 6.92}], "agreement": {"margin": 0.1, "all methods": {"on_each_member's_sign": {"agree": 2, "disagree": 0}, "on_each_pair's_order": {"agree": 0, "disagree": 1}}, "r²SCAN+rVV10 against r²SCAN": {"on_each_member's_sign": {"agree": 2, "disagree": 0}, "on_each_pair's_order": {"agree": 0, "disagree": 0, "too_close_to_tell": 1}, "mean_difference": 0.34, "mean_absolute_difference_as_percent_of_the_mean_size": 4.8, "mean_absolute_difference_in_changes_between_members_as_percent_of_their_mean_size": null}, "PBEsol against r²SCAN": {"on_each_member's_sign": {"agree": 2, "disagree": 0}, "on_each_pair's_order": {"agree": 0, "disagree": 0, "too_close_to_tell": 1}, "mean_difference": -0.305, "mean_absolute_difference_as_percent_of_the_mean_size": 4.3, "mean_absolute_difference_in_changes_between_members_as_percent_of_their_mean_size": null}, "RPBE against r²SCAN": {"on_each_member's_sign": {"agree": 2, "disagree": 0}, "on_each_pair's_order": {"agree": 0, "disagree": 0, "too_close_to_tell": 1}, "mean_difference": -2.05, "mean_absolute_difference_as_percent_of_the_mean_size": 28.9, "mean_absolute_difference_in_changes_between_members_as_percent_of_their_mean_size": null}, "HSE06 against r²SCAN": {"on_each_member's_sign": {"agree": 2, "disagree": 0}, "on_each_pair's_order": {"agree": 0, "disagree": 0, "too_close_to_tell": 1}, "mean_difference": 0.2, "mean_absolute_difference_as_percent_of_the_mean_size": 5.1, "mean_absolute_difference_in_changes_between_members_as_percent_of_their_mean_size": null}}}]}